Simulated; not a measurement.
{"title": "A matched pair for the selective deposition of Ru: RuO₄, with no inhibitor, on nitrided Si and on SiO₂", "precursor": "RuO₄ [ruthenium tetroxide]", "series": ["Selective deposition: RuO₄ [ruthenium tetroxide], with no inhibitor, on two surfaces. The first is each member in turn, and the second is amorphous SiO₂ with 4.1 OH per nm²", "Selective deposition: each precursor, with no inhibitor, on two surfaces. The first is Si(100)-(2×1), with one NH₂ and one H on each dimer, and every NH₂ on the same side of the row, and the second is amorphous SiO₂ with 4.1 OH per nm²"], "method": "Plane-wave PAW DFT, on periodic slabs. Learned potentials quenched any glass and proposed the poses and paths, and r²SCAN+rVV10 refined the lowest, so it gives the structures, bond lengths and charges. The other functionals' energies are single points on those structures, with hybrids only where the slab has a gap. A lower pose or path may exist, and only a few sorts of first reaction were searched.", "known_errors": "Such calculations failed our test of whether they predict a measured selectivity. A kinetic rule, which we fixed beforehand, turned their energies into a call of growth on one surface, on the other, or with no selectivity. It was right for 22 of 50 published cases (44%), where always saying “no selectivity” is right for 25. Of the 25 selective cases it got 6 and had 3 backwards, and it called 9 of the other 25 selective. Where all the functionals agreed it was right for 19 of 38. On 24 further cases it got 11, as does that same guess. This tests the slabs, the energies and that rule together, and says nothing of any one energy's accuracy. The simpler comparisons of rates that are given here weren't tested themselves, and neither they nor the methods' agreement should be read as a forecast of whether or where a film grows. Each surface is one small, ideal patch, which is taken to stay as it is. A rate is that of the most reactive site that was found, however scarce, so a face with few such sites can seem as reactive as one with many. Steps, grain boundaries, dirt, later reactions, the precursor's decomposition in the gas and the growth of nuclei are left out, so a ratio of first steps' rates isn't a film's selectivity. This method's transition states missed our check against measurements: r²SCAN+rVV10 put 18 of 19, mostly of small molecules on silicon and metals, lower against the gas than experiments do, and was off by 0.38 eV on average (76% of their mean size, or 3.7 decades in a rate at 250 °C), and rev-vdW-DF2 by 0.30 eV (59%). A second check judged r²SCAN+rVV10's mean errors by pass marks that we fixed beforehand. Its measurements are mostly of small molecules, and its desorptions mostly of weakly bound ones, near 200 K. The 55 free-energy barriers to desorption from metals were 22% off, mostly too high, which passes, but is no better than guessing one value for all (rev-vdW-DF2 was 30% off, mostly too low, and misses). Without Au and Ag r²SCAN+rVV10's error is 32%, which would miss. The 31 on bare oxides and graphite were 18% off, which passes (rev-vdW-DF2 was 29% off, and misses). The 20 prefactors of desorption were 1.5 decades off, mostly too high, which only just passes, but is no better than guessing one value for all. The 16 free-energy barriers to a first reaction on metals were 26% off, mostly too low, which misses (rev-vdW-DF2 was 26% off, mostly too low, and misses). The 14 free-energy barriers to a layer's decomposition on metals were 51% off, mostly too high, which misses, and is no better than guessing one value for all (rev-vdW-DF2 was 50% off, and misses). The worst was four times too high, in a perfect layer that left its fragments no free site, and 3 more layers gave no value. The 10 chances that a precursor reacts at a collision were 4.2 decades off, too high in 8, which misses, and is no better than guessing one value for all (rev-vdW-DF2 was 4.0 decades off, too high in 8, and misses). About half of those references are our estimates from the dose that saturates a face, whereas the calculation is for its best site. The 12 chances that H₂ or CH₄ reacts at a collision with a metal were 1.6 decades off, too high in 12, which passes (rev-vdW-DF2 was 1.0 decades off, too high in 10, and passes). The 43 full layers' densities were 27% off, which misses. On metals the outcome was right for 42 of 43 molecules that react on heating, and 18 of 27 that leave whole, which misses. Another 5 of its slowest cases hadn't ended. No rate was checked for a precursor of Mo, Ru or Hf, on a native oxide, or for any precursor on a layer. The SiO₂ slab isn't in its lowest form. The values here count from the slab as it was prepared, unless they say otherwise.", "definitions": "Energies are electronic ones, in eV, with no zero-point term. A binding energy, a top and a reaction energy count from the surface and the molecule apart, and are negative where they lie lower. A reaction's top is its highest saddle, or what stands in for one, and its products may lie higher still. Its barrier is that top above the whole molecule's bound state, as it's given. No barrier was searched between that state and the gas or a path's start, so the desorption barrier is taken as the binding's size. A reaction's values are those of the site where its path was followed, and its product may lie lower at another. A table of the fastest reaction's rates takes each method's own fastest at each temperature. A star marks what is bound to the surface, and ·H a molecule or ligand that has taken up a hydrogen.", "rates": {"about": "Rates are by transition-state theory, from each named method's energies on r²SCAN+rVV10's structures, with a value for each temperature. The spread is the range of the methods' logarithms. rev-vdW-DF2 and optB88-vdW are close kin, so their agreement shows little. Gases are ideal, with their translation, rigid rotation, symmetry number and spin. Calculated vibrations are r²SCAN+rVV10's harmonic ones, of the whole molecule and of the surface's light atoms that it engages. A small imaginary one counts as real, and any under 50 cm⁻¹ is raised to that. Estimated vibrations come from a rule of ours, which turns a gas's rigid motions into soft vibrations and is fitted to calculated ones, so their prefactors are only typical ones. On 919 calculated states, most of them outside that fit, it misses the free energy's thermal part by 12% on average (about 13-fold in a rate at 280 °C), and by far more with bulky ligands, so it's shifted to match a like calculated state where there is one. Every site is taken to cover 0.2 nm², to match the calculated one, to ignore its neighbours and to trap each molecule that strikes it while it's empty. Desorption follows from that by detailed balance. “At once” marks a constant over kT/h, about 10¹³ s⁻¹, where this theory fails and no spread is given. A reaction's rate is how fast an unreacted site is converted for good, if that were its only reaction. A product can fall back until its by-product leaves, or until a further step uses it up, which is assumed to take a second. Only the time that a site spends unreacted is counted, so a rate can exceed that step's. The rate includes the wait for a molecule, so it can't exceed the collisions, and methods that all reach that limit may still differ on the barrier. Tunnelling, other conformers and a weakly bound molecule's free gliding are left out, so the spread isn't the whole error. These are single steps on an ideal face, and not rates of growth.", "celsius": [150, 250, 350], "pressures_Pa": {"precursor": 10}}, "surfaces": {"nitrided Si": {"is": "Si(100)-(2×1), with one NH₂ and one H on each dimer, and every NH₂ on the same side of the row", "slab's_band_edges_from_the_vacuum_eV": {"r²SCAN+rVV10": {"highest_filled": -4.52, "lowest_empty": -3.01}, "HSE06-D3(BJ)": {"highest_filled": -4.82, "lowest_empty": -2.86}}}, "SiO₂": {"is": "amorphous SiO₂ with 4.1 OH per nm²", "note": "This is one patch of 1.5 nm² of one glass, whose sites differ from each other and from other patches'. It has strained small rings, and hollows about 5 Å deep.", "slab's_band_edges_from_the_vacuum_eV": {"r²SCAN+rVV10": {"highest_filled": -8.15, "lowest_empty": -1.93}, "HSE06-D3(BJ)": {"highest_filled": -9.09, "lowest_empty": -1.75}}}}, "precursor_on_the_clean_surfaces": {"nitrided Si": {"cell": "1.18 nm², 88 atoms before the gas, 2×2 k-points and 540 eV", "doubts": ["Some of these results are doubtful; see the notes after them."], "whole_molecule": {"held_by": "2 hydrogen bonds between its O and the face's H", "shortest_distances_Å": {"its O to the face's H": 2.18}, "binding_energy_eV": {"r²SCAN+rVV10": -0.7, "rev-vdW-DF2": -0.67, "optB88-vdW": -0.8, "HSE06-D3(BJ)": -0.63, "spread": "0.17 eV (24%)"}, "vibrations": "calculated", "desorption": {"log10_prefactor_per_second_at_250_C": 14.7, "log10_rate_constant_per_second": {"r²SCAN+rVV10": [7.4, 8.8, 9.7], "rev-vdW-DF2": [7.8, 9.1, 10.0], "optB88-vdW": [6.3, 7.9, 9.0], "HSE06-D3(BJ)": [8.3, 9.5, 10.3], "spread": [2.0, 1.6, 1.3]}}}, "fastest_reaction_by_r²SCAN+rVV10_at_250_C": {"equation": "Si–H* + RuO₄ → Si–(RuO₄·H)*", "doubts": ["Some of these results are doubtful; see the notes after them."], "sort": "addition of the face's Si–H to its oxo ligand", "lengths_at_its_top_Å": {"Si–H, parting": 1.54, "H–O, forming": 1.77, "O–Si, forming": 2.44}, "barrier_eV": {"r²SCAN+rVV10": 0.13, "rev-vdW-DF2": 0.08, "optB88-vdW": 0.1, "HSE06-D3(BJ)": 0.14, "spread": "0.06 eV (46%)"}, "top_eV": {"r²SCAN+rVV10": -0.57, "rev-vdW-DF2": -0.59, "optB88-vdW": -0.7, "HSE06-D3(BJ)": -0.49, "spread": "0.21 eV (37%)"}, "reaction_energy_eV": {"r²SCAN+rVV10": -4.33, "rev-vdW-DF2": -3.88, "optB88-vdW": -4.01, "HSE06-D3(BJ)": -4.86, "spread": "0.98 eV (23%)"}, "vibrations": "calculated", "log10_prefactor_per_second_at_250_C": 12.0, "notes_on_the_results": {"doubts": ["Another proposed path, which might be lower, came to nothing in DFT.", "A path with a saddle 0.24 eV lower was passed over, for its poorer product or its other stages.", "Its reaction energy is that of a lower form of the product, to which no way was calculated."]}}, "log10_rate_of_the_fastest_reaction_per_site_per_second": {"r²SCAN+rVV10": [4.3, 4.3, 4.2], "rev-vdW-DF2": [4.3, 4.3, 4.2], "optB88-vdW": [4.3, 4.3, 4.2], "HSE06-D3(BJ)": [4.3, 4.2, 4.1], "spread": [0.0, 0.1, 0.1]}, "other_reactions": [{"equation": "N–H* + RuO₄ → N–RuO₃(OH)*", "r²SCAN+rVV10": {"top_eV": 0.3, "reaction_energy_eV": 0.1}, "notes_on_the_results": {"doubts": ["At 250 °C its product mostly falls back."]}}], "notes_on_the_results": {"doubts": ["In r²SCAN+rVV10 both the bound molecule and the face have gained spin, so an electron has probably moved between them, and the binding includes that.", "The search for poses also met a reacted state (RuO₄ → Ru* + O* + O* + O* + O*) at about -8.2 eV in r²SCAN+rVV10, below the bound molecule and every product on the surface that is given. No path to it is given, so the molecule may be held more firmly than these values and rates suggest.", "D3's coefficients for Ru switch near these structures, by a step of about 0.11 eV for each such atom, so HSE06-D3(BJ)'s values are less sure."]}}, "SiO₂": {"cell": "1.45 nm², 101 atoms before the gas, 1×1 k-points and 540 eV", "whole_molecule": {"held_by": "no bond or hydrogen bond, going by distances", "shortest_distances_Å": {"its Ru to the face's O": 3.24}, "bader_charge_of_the_bound_molecule_e": -0.02, "binding_energy_eV": {"r²SCAN+rVV10": -0.64, "rev-vdW-DF2": -0.49, "optB88-vdW": -0.7, "HSE06-D3(BJ)": -0.7, "ωB97M-V": -0.62, "spread": "0.21 eV (33%)"}, "vibrations": "calculated", "desorption": {"log10_prefactor_per_second_at_250_C": 15.2, "log10_rate_constant_per_second": {"r²SCAN+rVV10": [8.9, 10.1, 10.9], "rev-vdW-DF2": [10.6, 11.5, 12.1], "optB88-vdW": [8.2, 9.5, 10.4], "HSE06-D3(BJ)": [8.2, 9.6, 10.5], "ωB97M-V": [9.1, 10.3, 11.1], "spread": [2.4, 2.0, 1.7]}}}, "fastest_reaction_by_r²SCAN+rVV10_at_250_C": {"equation": "O–H* + RuO₄ → O–RuO₃(OH)*", "doubts": ["Some of these results are doubtful; see the notes after them."], "sort": "addition of the face's O–H to its oxo ligand", "lengths_at_its_top_Å": {"O–H, parting": 1.39, "H–O, forming": 1.07, "Ru–O, forming": 2.22}, "bader_charge_of_the_gas's_atoms_at_its_end_e": -0.1, "barrier_eV": {"r²SCAN+rVV10": 1.28, "rev-vdW-DF2": 1.2, "optB88-vdW": 1.24, "HSE06-D3(BJ)": 1.5, "ωB97M-V": 1.59, "spread": "0.39 eV (30%)"}, "top_eV": {"r²SCAN+rVV10": 0.64, "rev-vdW-DF2": 0.71, "optB88-vdW": 0.53, "HSE06-D3(BJ)": 0.81, "ωB97M-V": 0.97, "spread": "0.44 eV (69%)"}, "reaction_energy_eV": {"r²SCAN+rVV10": 0.51, "rev-vdW-DF2": 0.62, "optB88-vdW": 0.41, "HSE06-D3(BJ)": 0.64, "ωB97M-V": 0.67, "spread": "0.26 eV (51%)"}, "vibrations": "calculated", "log10_prefactor_per_second_at_250_C": 11.0, "notes_on_the_results": {"doubts": ["By r²SCAN+rVV10 at 250 °C its product mostly falls back, so its rate rests on the assumed further step, and would be higher if that is quicker."]}}, "log10_rate_of_the_fastest_reaction_per_site_per_second": {"r²SCAN+rVV10": [-19.1, -17.8, -16.9], "rev-vdW-DF2": [-20.4, -18.8, -17.7], "optB88-vdW": [-17.9, -16.8, -16.0], "HSE06-D3(BJ)": [-20.7, -19.1, -17.9], "ωB97M-V": [-21.1, -19.4, -18.2], "spread": [3.2, 2.6, 2.2]}}}, "comparison": {"about": "These are calculated steps on ideal slabs, and no forecast of whether or where a film grows, even where the methods agree. A rule that we built on such steps called 22 of 50 published cases of selective deposition rightly (44%), where always saying “no selectivity” gets 25. What follows comes from the same states as the rates above. The precursor's uptake is how often an empty site gains it for at least a second. Where the bound molecule stays that long, every collision is assumed to count, less any that a calculated saddle before that state turns back. Otherwise it's the collisions times the chance of its likeliest reaction that leaves its central atom there. It has a range where a product can fall back or carry that atom off, or where the whole molecule, if it ignored its neighbours, would fill most sites but leaves within a second, as the further step that uses that state up takes a second or no time. Where r²SCAN+rVV10 has a by-product leave within that second, its calculated exit is the further step, and gives no range.", "log10_of_the_precursor's_uptake_on_nitrided Si_over_that_on_SiO₂": {"r²SCAN+rVV10": ["11.3 to 23.4", "10.0 to 22.0", "9.0 to 21.1"], "rev-vdW-DF2": ["12.2 to 24.7", "10.7 to 23.1", "9.6 to 21.9"], "optB88-vdW": ["10.1 to 22.2", "9.0 to 21.1", "8.2 to 20.3"], "HSE06-D3(BJ)": ["13.3 to 25.0", "11.6 to 23.3", "10.3 to 22.1"], "spread": [3.2, 2.6, 2.1]}, "at_250_C": "By r²SCAN+rVV10, on nitrided Si the precursor is taken up by reacting (Si–H* + RuO₄ → Si–(RuO₄·H)*), at about 10^4 s⁻¹. On SiO₂ the precursor is taken up by reacting (O–H* + RuO₄ → O–RuO₃(OH)*), at under 10^-10 s⁻¹, or at about 10^-6 s⁻¹ if that product, which can fall back, is used up at once. Its calculated uptake is at least tenfold faster on nitrided Si by all 4 methods."}, "run_times": {"about": "Measured hours of all the calculations that this pair draws on, most of which other records share. A card is a GPU.", "programs": ["dft", "dft", "PET-MAD-S 1.6.0", "simple-dftd3 1.7"], "r²SCAN+rVV10": {"core_hours": 357.24}, "rev-vdW-DF2": {"core_hours": 10.74}, "optB88-vdW": {"core_hours": 9.51}, "HSE06-D3(BJ)": {"core_hours": 33.91, "card_hours": 0.03}, "ωB97M-V": {"core_hours": 0.08, "card_hours": 0.05}, "searches, and other runs": {"core_hours": 66.43, "card_hours": 0.09}}}